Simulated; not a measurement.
{"formula": "C16H13ClN2S", "space_group": "P-1", "property": "band gap under pressure", "method": {"name": "r²SCAN+rVV10, from cells of slightly less and more volume with the shape and atoms relaxed, at 0 K", "program": "dft", "known_error": "In our tests of r²SCAN on nine mostly stiff crystals without moments, the gap's dE/d ln V was on average 1.0 eV from the measured one and its dE/dP 7 meV per GPa, though a soft crystal's error per GPa can be many times that."}, "notes": ["Its molecules, chains or layers are only weakly bound to one another, so the modulus, and any slope per GPa, is rough."], "caution": "Some of these results are doubtful; see the notes after them.", "values": {"gap_slope_with_pressure_meV_per_GPa": null, "gap_slope_with_log_volume_eV": null, "least_direct_gap_slope_with_log_volume_eV": 0.0, "hydrostatic_bulk_modulus_GPa": 9.7}, "structure": {"cell": {"a": 8.062, "b": 8.636, "c": 10.164, "alpha": 85.66, "beta": 83.37, "gamma": 71.85}, "sites": [["C", "2i", 0.0183, 0.1872, 0.3899], ["C", "2i", 0.0277, 0.6464, 0.6497], ["C", "2i", 0.0649, 0.3979, 0.2353], ["C", "2i", 0.1496, 0.0721, 0.3188], ["C", "2i", 0.1653, 0.5259, 0.5753], ["C", "2i", 0.1956, 0.283, 0.1624], ["C", "2i", 0.1829, 0.847, 0.9341], ["C", "2i", 0.238, 0.1201, 0.2047], ["C", "2i", 0.2722, 0.9756, 0.8861], ["C", "2i", 0.3003, 0.6747, 0.9019], ["C", "2i", 0.3139, 0.9776, 0.7353], ["C", "2i", 0.3812, 0.446, 0.4042], ["C", "2i", 0.4057, 0.6705, 0.7705], ["C", "2i", 0.41, 0.8078, 0.6952], ["C", "2i", 0.4697, 0.6294, 0.2306], ["C", "2i", 0.478, 0.4737, 0.2871], ["H", "2i", 0.0537, 0.8464, 0.5216], ["H", "2i", 0.0608, 0.8735, 0.8878], ["H", "2i", 0.1482, 0.8531, 0.0412], ["H", "2i", 0.1857, 0.944, 0.3501], ["H", "2i", 0.19, 0.0964, 0.9164], ["H", "2i", 0.1906, 0.399, 0.6121], ["H", "2i", 0.1921, 0.0255, 0.6867], ["H", "2i", 0.2219, 0.591, 0.9049], ["H", "2i", 0.2635, 0.321, 0.0735], ["H", "2i", 0.3401, 0.0289, 0.1496], ["H", "2i", 0.3947, 0.9496, 0.9324], ["H", "2i", 0.3911, 0.6278, 0.9782], ["H", "2i", 0.3928, 0.0589, 0.7046], ["N", "2i", 0.2547, 0.5639, 0.4712], ["N", "2i", 0.4773, 0.7514, 0.1782], ["S", "2i", 0.4463, 0.237, 0.446], ["Cl", "2i", 0.0162, 0.6007, 0.1784]], "relaxed_in": "r²SCAN+rVV10", "starting_structure": "a measured one from the Crystallography Open Database"}, "ground_state": {"method": "r²SCAN+rVV10", "program": "dft", "energy_above_hull_meV_per_atom": 253, "band_gap_eV": 1.84, "magnetic_order": "none"}, "notes_on_the_results": {"notes": ["With 2% less and more volume (steps of 0.02 in ln V), and the shape and atoms relaxed, the pressure changes by +0.21 and −0.18 GPa, which is a bulk modulus of 9.7 GPa. Each 1% of volume changes a by 0.29%, b by 0.07% and c by 0.54%, and the angles too.", "The r²SCAN+rVV10 gap changes by −24 meV when squeezed and by +7 meV when stretched. Those make no single slope, as the bottom of the conduction bands moves to another k-point when stretched. The squeezed side alone gives a dE/d ln V of 1.19 eV and the stretched side 0.34, and neither counts as a result.", "The least direct gap changes by +1 meV when squeezed and by +1 meV when stretched, so its dE/d ln V is 0.00 eV and its dE/dP is 0.0 meV per GPa. The two sides differ, so that slope is rough.", "A slope of under 1 eV in the volume is within the method's error, so even its sign is unsure.", "The remaining notes are on the crystal's structure and ground state.", "Its volume ends 8% smaller than in the measured structure from which it began. The calculation leaves out thermal and zero-point expansion.", "In our tests on crystals of molecules, so narrow a gap in r²SCAN+rVV10 was typically 25 to 40% narrower than HSE06's, which may itself be too narrow."]}, "run_times": {"this_property": ["r²SCAN+rVV10 relaxation in a fixed cell, 11 runs (66 atoms, 60 k-points): from 33 s (1 step) to 9.5 min (11 steps) on 16 vCPUs (Intel Xeon), summing to 32 min.", "r²SCAN+rVV10 single point with band energies, 3 runs (66 atoms, 18 k-points, bands at 65 k-points): 28 to 33 s each on 16 vCPUs (Intel Xeon), summing to 93 s.", "Together these used 9.0 vCPU-hours."]}}